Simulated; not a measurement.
{"formula": "CsC2N7O6", "space_group": "P-1", "property": "band gap under pressure", "method": {"name": "r²SCAN, from cells of slightly less and more volume with the shape and atoms relaxed, at 0 K", "program": "dft", "known_error": "In our tests of r²SCAN on nine mostly stiff crystals without moments, the gap's dE/d ln V was on average 1.0 eV from the measured one and its dE/dP 7 meV per GPa, though a soft crystal's error per GPa can be many times that."}, "notes": ["The remaining notes are on the crystal's structure and ground state.", "The gap in r²SCAN is typically 20 to 30% too narrow, by our tests."], "structure": {"cell": {"a": 6.04, "b": 7.849, "c": 10.231, "alpha": 83.8, "beta": 78.85, "gamma": 87.55}, "sites": [["Cs", "2i", 0.2356, 0.2025, 0.3323], ["C", "2i", 0.3365, 0.2812, 0.774], ["C", "2i", 0.4927, 0.7029, 0.3491], ["N", "2i", 0.1647, 0.1439, 0.7651], ["N", "2i", 0.2064, 0.4481, 0.8098], ["N", "2i", 0.2283, 0.6233, 0.5056], ["N", "2i", 0.2859, 0.7788, 0.5233], ["N", "2i", 0.3551, 0.5721, 0.3952], ["N", "2i", 0.4368, 0.2165, 0.9021], ["N", "2i", 0.4533, 0.833, 0.4252], ["O", "2i", -0.0026, 0.5522, 0.1724], ["O", "2i", 0.0633, 0.1729, 0.674], ["O", "2i", 0.1475, 0.021, 0.8487], ["O", "2i", 0.3249, 0.5648, 0.8194], ["O", "2i", 0.3347, 0.2611, 0.0073], ["O", "2i", 0.396, 0.874, 0.1164]], "relaxed_in": "r²SCAN", "starting_structure": "a measured one from the Crystallography Open Database"}, "values": {"gap_slope_with_pressure_meV_per_GPa": -150, "gap_slope_with_log_volume_eV": 1.34, "least_direct_gap_slope_with_log_volume_eV": 1.15, "hydrostatic_bulk_modulus_GPa": 8.9}, "ground_state": {"method": "r²SCAN", "program": "dft", "energy_above_hull_meV_per_atom": 728, "band_gap_eV": 2.6, "magnetic_order": "none"}, "notes_on_the_results": {"notes": ["With 2% less and more volume (steps of 0.02 in ln V), and the shape and atoms relaxed, the pressure changes by +0.20 and −0.16 GPa, which is a bulk modulus of 8.9 GPa. Each 1% of volume changes a by 0.48%, b by 0.30% and c by 0.24%, and the angles too.", "The r²SCAN gap changes by −27 meV when squeezed and by +27 meV when stretched, so dE/d ln V is 1.34 eV and dE/dP is −149.9 meV per GPa.", "The least direct gap changes by −23 meV when squeezed and by +24 meV when stretched, so its dE/d ln V is 1.15 eV and its dE/dP is −129.0 meV per GPa."]}, "run_times": {"this_property": ["r²SCAN relaxation in a fixed cell, 11 runs (32 atoms, 90 k-points): from 33 s (2 steps) to 1.7 min (4 steps) on 16 vCPUs, summing to 12 min.", "r²SCAN single point with band energies, 3 runs (32 atoms, 24 k-points, bands at 38 k-points): 11 to 12 s each on 16 vCPUs (AMD EPYC), summing to 34 s.", "Together these used 3.4 vCPU-hours."]}}